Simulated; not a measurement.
{"formula": "Ca4Ta2O9", "space_group": "P2_1/c", "property": "point defect", "of": {"defect": "interstitial H"}, "method": {"name": "r²SCAN supercell at one k-point, searched from several starting structures in PBEsol, corrected for its size, and set against HSE06's band edges", "program": "VASP 6.6.1, with our DFT code for the band edges and the permittivity, and pydefect 0.10.1 for the correction", "known_error": "Hydrogen's levels were 0.07 eV from measured ones on average in eight semiconductors, though in wide gaps it came out deep where a shallow state is also seen; formation energies were 0.5 eV off for Schottky and Frenkel pairs, nearly all in halides, and a like calculation of neutral oxygen vacancies was 0.8 eV off."}, "notes": ["Charges from +1 to −1 were calculated, in a supercell of 120 atoms whose images lie 11.0 Å apart. There, at one mean-value k-point, away from Γ, VASP relaxed eleven defect structures with PBEsol, and then, with r²SCAN, the best at each charge that the defect held. A relaxation stops, often at its first step in the second functional, once it is predicted to gain under 4 meV more in the first or 8 meV in the second, and that gain is counted. One that runs out of steps may have up to 50 meV left. The size correction (after Kumagai and Oba) uses a static permittivity of 19 to 36 by axis.", "Only its likeliest places were calculated, so a lower one may have been missed. Only the nearest neighbours are listed, so longer bonds may be left out. In such a compound of Ta, HSE06's gap may be too wide as well as too narrow, and the levels' depths err with it. The edges' error also passes into the formation energies of charged states, and of those with a shallow or localised carrier.", "The remaining notes are on the crystal's structure and ground state.", "In a wide-gap oxide of Ti, V, Nb, Ta, Mo or W, the gap in r²SCAN is typically 0 to 15% below the measured edge of absorption, by our tests."], "caution": "Some of these results are doubtful; see the notes after them.", "structure": {"cell": {"a": 9.807, "b": 5.519, "c": 17.046, "beta": 124.04}, "sites": [["Ca", "2a", 0, 0, 0], ["Ca", "2d", 0.5, 0, 0.5], ["Ca", "4e", 0.0463, 0.0196, 0.395], ["Ca", "4e", 0.2855, 0.5033, 0.7709], ["Ca", "4e", 0.3773, 0.0183, 0.0715], ["Ta", "4e", 0.174, 0.5079, 0.3358], ["Ta", "4e", 0.3322, 0.5105, 0.1641], ["O", "4e", 0.0458, 0.699, 0.7498], ["O", "4e", 0.1226, 0.6154, 0.4238], ["O", "4e", 0.172, 0.1702, 0.5533], ["O", "4e", 0.1979, 0.7039, 0.6293], ["O", "4e", 0.2236, 0.0923, 0.735], ["O", "4e", 0.2638, 0.2103, 0.4038], ["O", "4e", 0.378, 0.6783, 0.3987], ["O", "4e", 0.4434, 0.6183, 0.1069], ["O", "4e", 0.48, 0.2089, 0.2176]], "relaxed_in": "r²SCAN", "starting_structure": "a calculated one from the Materials Project"}, "values": {"host_band_gap_eV": 5.58, "stable_charges": [1, -1], "transition_levels": [{"charges": "+1/-1", "above_valence_band_eV": 4.24, "below_conduction_band_eV": 1.34}], "formation_energy_with_fermi_level_at_valence_band_top_eV": {"+1": -2.06, "-1": 6.42}, "formation_energy_with_fermi_level_in_mid_gap_eV": 0.73, "growth_for_these_energies": {"favours_the_defect": "most", "chemical_potentials_from_elements_at_0_K_eV": {"H": -0.71}, "in_equilibrium_with": ["H₂ gas at 1000 K and 1 bar"]}}, "ground_state": {"method": "r²SCAN", "program": "our DFT code", "energy_above_hull_meV_per_atom": 0, "magnetic_order": "none"}, "notes_on_the_results": {"notes": ["Aligned by the mean electrostatic potential, HSE06's valence-band top lies 0.74 eV below r²SCAN's, and its conduction-band bottom 0.34 eV above r²SCAN's, whose gap is 4.50 eV with the supercell's settings. These values leave out spin–orbit coupling, which narrows the ground state's gap by 0.05 eV. Unless it is said below, a deep level stays put while those edges move, so its depth changes by that edge's shift.", "The level (+1/−1) takes more than one electron at once (negative U), and there the charge 0 lies 0.61 eV higher with its electron self-trapped (and its self-interaction taken out).", "At a charge of +1, it has 1 O at 1.01 Å. At a charge of −1, it has 1 Ta at 1.86 Å, 2 O at 2.11 to 2.21 Å and 1 Ca at 2.14 Å, and one O atom has moved 0.8 Å away from it.", "These further numbers aren't settled. The distortion that traps the electron costs 1.02 eV, so that its light would peak at 3.83 eV.", "With the Fermi level at the valence-band top, the formation energy is 2.79 eV at a charge of 0. By these runs that charge is never stable.", "H₂ is taken as no richer than at 1000 K and 1 bar, and all else is at 0 K. Steam and hydrogen's other gaseous compounds are counted only as solids at 0 K, so in a crystal that hydrogen reduces easily the true formation energy is higher. With the Fermi level less than 2.06 eV above the valence-band top its energy is below zero, so it would form until it had pushed the Fermi level back."]}, "run_times": {"this_property": ["Our DFT code, r²SCAN single point (60 atoms, 16 k-points): 13 s on 16 vCPUs (AMD EPYC).", "Our DFT code, HSE06 single point with band energies (60 atoms, 8 k-points, bands at 3 k-points): 5.3 min on 32 vCPUs (AMD EPYC).", "Our DFT code, r²SCAN single point with band energies (60 atoms, 30 k-points, bands at 4 k-points): 22 s on 16 vCPUs (AMD EPYC).", "Our DFT code, r²SCAN DFPT Γ-point phonons, permittivity and Born charges with their ground state (60 atoms, 16 k-points, further k-points of its own for the field's response): 6.3 min on 16 vCPUs (AMD EPYC).", "pydefect, finite-size charge corrections, 19 runs: 2 to 6 s each on 4 vCPUs (AMD EPYC), summing to 57 s.", "Its runs, timed or not, include those on the perfect crystal, and any on an element, but not those behind its hull of competing phases."]}}